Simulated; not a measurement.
{"formula": "KY2OsO6", "space_group": "P2_1/c", "property": "Mössbauer parameters", "of": {"nucleus": "189Os"}, "method": {"name": "r²SCAN", "program": "dft", "known_error": "These runs use the DFT code's usual PAW data, as the ground state did."}, "notes": ["The parameters are for atoms at rest. Velocities are for the γ ray of 36.2 keV. The coupling is eQVzz, for the ground level's tabulated quadrupole moment Q of +860 mb (Stone, IAEA, INDC(NDS)-0833, 2021).", "The hyperfine field rests on the calculated magnetic order, leaves out its orbital and dipolar parts, which can be as large, and isn't given as a value. It has hardly been tested at this nucleus, and may be several times off.", "The isomer shift is against a source of ¹⁸⁹Ir, from the density at the nucleus by a straight line that is fitted to the measured shifts of 5 sites. So few sites, none of them in an alloy, make the known error itself unsure, and three of them are complex ions, which we calculated in salts of our own choice. We haven't compared this nucleus's calculated couplings with measured ones.", "Spin–orbit coupling is left out, which can move the gradients at and beside Os. In our tests it moved some heavy elements' by next to nothing, and Bi's in Bi₂Se₃ by over half.", "The gradients are those of the magnetic state, whose order, uneven filling of the orbitals or slight distortion can give a site a gradient or an asymmetry that the structure's symmetry forbids.", "The gradient at Os depends on how its open d shell is filled, which spin–orbit coupling, left out here, can change. In our tests on four salts of Fe with nearly degenerate d orbitals, the splittings were mostly 1.6 to 3 times too large.", "The remaining notes are on the crystal's structure and ground state.", "With spin–orbit coupling a gap in r²SCAN is usually too narrow, so it needn't be nearer the real one than the gap without.", "The magnetic orders were compared without spin–orbit coupling, which is strong on Os, and can change which is lowest.", "r²SCAN can choose the wrong magnetic order, or give one to a crystal that really has none."], "caution": "The crystal's structure or ground state is in some doubt; see the notes after the results.", "values": {"sites": {"Os": {"isomer_shift_mm_per_s": -0.09, "quadrupole_coupling_mm_per_s": -14.82, "Vzz_1e21_V_per_m2": -20.8, "asymmetry": 0.5, "Vzz_axis": "towards a neighbouring O", "contact_hyperfine_field_T": null}}}, "structure": {"cell": {"a": 5.529, "b": 5.715, "c": 10.603, "beta": 123.68}, "sites": [["K", "2a", 0, 0, 0], ["Y", "4e", 0.212, 0.0626, 0.7498], ["Os", "2d", 0.5, 0, 0.5], ["O", "4e", 0.1495, 0.184, 0.4101], ["O", "4e", 0.2407, 0.7311, 0.3927], ["O", "4e", 0.494, 0.0926, 0.3149]], "relaxed_in": "r²SCAN", "starting_structure": "a guess, made by putting other elements into a known structure and scaling its cell"}, "ground_state": {"method": "r²SCAN", "program": "dft", "energy_above_hull_meV_per_atom": 127, "magnetic_order": "antiferromagnetic"}, "notes_on_the_results": {"notes": ["At Os the calculation gives a contact hyperfine field of size 101.1 T.", "By Löwdin's projections in the DFT code, Os's d orbitals hold 5.69 electrons, and dxy + dx²−y² − (dxz + dyz)/2 − dz² is +0.01, with z along the axis of Vzz. These counts move charge from anions to cations, so they compare only between sites with like neighbours, and to about 0.03 electron. A positive imbalance makes Vzz more positive, but uneven p orbitals, which aren't counted, often outweigh it.", "The remaining notes are on the crystal's structure and ground state.", "The crystal's relaxation moved far from the starting structure.", "Started from a learned potential's guess instead, DFT relaxes the crystal into another form, with space group Pmn2_1 and 14.28 Å³ per atom, which is 49 meV per atom lower, and which the energy above the hull doesn't count.", "Without a U, the gap in r²SCAN of a compound with moments on an open d shell can be several times too narrow."]}, "run_times": {"this_property": ["r²SCAN single point with electric field gradients (20 atoms, 150 k-points, spin-polarised): 1.8 min on 4 vCPUs (Intel Xeon).", "r²SCAN single point (20 atoms, 150 k-points, spin-polarised): 61 s on 16 vCPUs (Intel Xeon).", "Together these used 24 vCPU-minutes."]}}